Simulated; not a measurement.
{"formula": "Ba2AgGa7", "space_group": "P-4m2", "property": "relaxed structure and formation energy", "method": {"name": "r²SCAN", "program": "dft", "known_error": "On alloys and other crystals with few anions or none in our tests, it missed measured formation enthalpies by 0.05 eV per atom and volumes by 1.5% on average. Its competing phases and elements may have used any of our builds. Put on one zero, their energies agreed within 0.13 meV per atom in nine of ten, but about one magnetic run in fifty ended in another state."}, "notes": ["A learned potential took the relaxation's first steps, and DFT finished it. No distortion of lower symmetry was looked for, except any that an order of spins or orbitals brings, so the crystal may be unstable against one.", "The hull is built from a list of measured and predicted phases of these elements, in the same method. Most of those were relaxed by a learned potential and then loosely by DFT, which in a few left the potential's cell as it was.", "In our tests the cohesive energies of 22 transition metals missed by 0.4 eV per atom on average, and a compound carries its elements' errors in proportion.", "The states at the Fermi level are averaged over about 0.1 eV.", "A label such as Ga1 counts that element's sites, in the structure's order.", "The formation energy is relative to bcc Ba, fcc Ag and α-Ga.", "Our list of phases has no other structure of this formula, so none was compared.", "The relaxed crystal is itself among the listed phases, one from the Materials Project."], "structure": {"cell": {"a": 4.55, "c": 10.907}, "sites": [["Ba", "2g", 0, 0.5, 0.2541], ["Ag", "1a", 0, 0, 0], ["Ga", "1b", 0.5, 0.5, 0], ["Ga", "1c", 0.5, 0.5, 0.5], ["Ga", "1d", 0, 0, 0.5], ["Ga", "2g", 0, 0.5, 0.6284], ["Ga", "2g", 0, 0.5, 0.8713]], "relaxed_in": "r²SCAN", "before_relaxation": {"source": "a calculated one from the Materials Project", "space_group": "P-4m2", "cell": {"a": 4.566, "c": 10.875}, "sites": [["Ba", "2g", 0, 0.5, 0.2536], ["Ag", "1a", 0, 0, 0], ["Ga", "1b", 0.5, 0.5, 0], ["Ga", "1c", 0.5, 0.5, 0.5], ["Ga", "1d", 0, 0, 0.5], ["Ga", "2g", 0, 0.5, 0.6288], ["Ga", "2g", 0, 0.5, 0.8718]]}}, "values": {"formation_energy_eV_per_atom": -0.464, "energy_above_hull_meV_per_atom": 7, "cohesive_energy_eV_per_atom": 3.15, "band_gap_eV": 0.0, "states_at_fermi_level_per_eV_per_atom": 0.34, "unenhanced_sommerfeld_coefficient_mJ_per_K2_per_mol_of_atoms": 0.79, "density_g_per_cm3": 6.4, "volume_Å3_per_atom": 22.58, "magnetic_order": "none", "dimensions_of_bonding": 3, "is_polar": false, "nearest_neighbours_Å": {"Ga–Ga": 2.65, "Ag–Ga": 2.67, "Ba–Ga": 3.46}, "neighbours": {"Ba": "14 Ga at 3.46 to 3.59 Å and 2 Ag at 3.59 Å", "Ag": "8 Ga (4 at 2.67 and 4 at 3.22 Å) and 4 Ba at 3.59 Å [distorted cuboctahedron]", "Ga1": "4 Ga at 2.67 Å, 4 Ag at 3.22 Å and 4 Ba at 3.59 Å [distorted cuboctahedron]", "Ga2 and Ga3": "8 Ga (4 at 2.67 and 4 at 3.22 Å) and 4 Ba at 3.52 Å [distorted cuboctahedron]", "Ga4": "5 Ga (1 at 2.65 and 4 at 2.67 Å) and 4 Ba at 3.46 Å", "Ga5": "3 Ga (1 at 2.65 and 2 at 2.67 Å), 2 Ag at 2.67 Å and 4 Ba at 3.50 Å"}, "lowest_mixture_of_other_formulas": [{"formula": "BaGa4", "space_group": "I4/mmm", "share_of_atoms": 0.5, "formation_energy_eV_per_atom": -0.509, "structure_is_from": "the Materials Project"}, {"formula": "BaAgGa3", "space_group": "Cmcm", "share_of_atoms": 0.5, "formation_energy_eV_per_atom": -0.433, "structure_is_by_analogy": true}], "energy_above_that_mixture_meV_per_atom": 7}, "notes_on_the_results": {"notes": ["No moments survive from a start with parallel spins."]}, "run_times": {"relaxation_and_ground_state": ["The learned potential PET-MAD, first guess at the structure, which DFT may not use (10 atoms): 12 s on 4 vCPUs (AMD EPYC).", "r²SCAN single point, 4 runs (10 atoms): from 13 s (144 k-points, light settings) to 60 s (384 k-points) on 4 vCPUs, summing to 2.1 min.", "r²SCAN relaxation (10 atoms, 192 k-points, 5 steps): 60 s on 4 vCPUs (AMD EPYC 7R32).", "r²SCAN relaxation (10 atoms, 384 k-points, 5 steps): 9 s on 16 vCPUs (AMD EPYC).", "r²SCAN single point with band energies (10 atoms, 196 k-points, bands at 121 k-points): 28 s on 4 vCPUs (AMD EPYC 9R45).", "Together these used 17 vCPU-minutes."]}}